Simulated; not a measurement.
{"formula": "HoBi2O4Br", "space_group": "P4/mmm", "property": "dielectric response", "method": {"name": "r²SCAN perturbation theory, at 0 K", "program": "our DFT code", "known_error": "In our tests of r²SCAN on salts of Pb or Bi, without spin–orbit coupling, the static permittivity was typically 17% from the measured one and up to 68% (12 crystals), and no electronic permittivity under 10 was compared with a measurement, but no tested crystal had 4f in the core."}, "notes": ["The indices and the reflectance, at normal incidence, hold well below the gap and above the vibrations, and the polarisability is by Clausius and Mossotti's relation. A single permittivity is a mean over directions, and the single index and the reflectance follow from the mean electronic permittivity. The principal indices are listed lowest first, and the birefringence is their spread.", "Tensors have x along a and y in the plane of a and b, and a Born tensor is that of the atom at its site's listed position, with a row for each direction of the field.", "The listed frequencies are harmonic, at Γ and transverse, with each degenerate set given once. Stability away from Γ wasn't calculated.", "The remaining notes are on the crystal's structure and ground state.", "Ho is calculated as trivalent, with its 4f electrons held in the core, so their moment and levels are left out. Its PAW file is pslibrary's, regenerated with an added f projector that was set by agreement with VASP.", "The gap in r²SCAN is typically 20 to 30% too narrow, by our tests.", "With spin–orbit coupling a gap in r²SCAN is usually too narrow, so it needn't be nearer the real one than the gap without.", "The ground state's values with spin–orbit coupling are our DFT code's without it, plus the changes that VASP finds in r²SCAN, since our DFT code can't add it with our PAW files that hold 4f electrons in the core."], "caution": "The crystal's structure or ground state is in some doubt; see the notes after the results.", "structure": {"cell": {"a": 3.867, "c": 9.248}, "sites": [["Ho", "1a", 0, 0, 0], ["Bi", "2h", 0.5, 0.5, 0.2671], ["O", "4i", 0, 0.5, 0.1473], ["Br", "1b", 0, 0, 0.5]], "relaxed_in": "r²SCAN", "starting_structure": "a measured one from the Crystallography Open Database"}, "values": {"static_permittivity": 23.4, "electronic_permittivity": 5.35, "ionic_permittivity": 18.0, "refractive_index": 2.31, "principal_refractive_indices": [2.208, 2.365, 2.365], "birefringence": 0.157, "reflectance_below_the_gap": 0.157, "electronic_polarisability_Å3_per_formula_unit": 19.5, "static_permittivity_tensor": [[26.8, 0, 0], [0, 26.8, 0], [0, 0, 16.4]], "electronic_permittivity_tensor": [[5.59, 0, 0], [0, 5.59, 0], [0, 0, 4.87]], "born_charges_e": [{"site": "Ho", "mean": 4.19, "tensor": [[3.7, 0, 0], [0, 3.7, 0], [0, 0, 5.18]]}, {"site": "Bi", "mean": 4.31, "tensor": [[5.06, 0, 0], [0, 5.06, 0], [0, 0, 2.81]]}, {"site": "O", "mean": -2.74, "tensor": [[-3.83, 0, 0], [0, -2.17, 0], [0, 0, -2.23]]}, {"site": "Br", "mean": -1.85, "tensor": [[-1.83, 0, 0], [0, -1.83, 0], [0, 0, -1.88]]}], "infrared_active_frequencies_cm-1": [70, 79, 106, 193, 269, 418, 466], "permittivity_that_each_adds": [5.93, 2.88, 0.42, 0.03, 7.39, 0.93, 0.42], "other_optical_frequencies_cm-1": [59, 125, 277, 310, 440, 467, 550], "highest_polar_longitudinal_frequency_cm-1": 542}, "ground_state": {"method": "r²SCAN", "program": "our DFT code", "energy_above_hull_meV_per_atom": 0, "magnetic_order_without_4f_moments": "none"}, "notes_on_the_results": {"notes": ["Of the 18.0 that the ions add to the mean permittivity, 7.39 comes from the vibration at 269 cm⁻¹ (kinetic energy 90% O), 5.93 from that at 70 cm⁻¹ (88% Br and 10% Bi) and 2.88 from that at 79 cm⁻¹ (85% Br and 10% Ho). The polar vibrations' mean frequency, weighted by what each adds and taken over inverse squares, is 100 cm⁻¹.", "The lowest optical vibration's kinetic energy is 96% Bi, and the highest one's 96% O.", "The structure's symmetry forbids piezoelectricity.", "The remaining notes are on the crystal's structure and ground state.", "The ground state's band edges weren't searched for again with spin–orbit coupling, so its gap with that may be too wide."]}, "run_times": {"this_property": ["Our DFT code, r²SCAN DFPT Γ-point phonons, permittivity and Born charges with their ground state (8 atoms, 100 k-points, 400-point k-mesh for the field's response in a reduced basis, 1,176-point k-mesh for the sum of the electric susceptibility): 1.8 min on 16 vCPUs (AMD EPYC)."]}}